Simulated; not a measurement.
{"formula": "Sc3Hf2Zr", "space_group": "P2_1/m", "property": "orbital make-up of the electronic states", "method": {"name": "r²SCAN, with Löwdin's projections of the states", "program": "our DFT code", "known_error": "In our tests on 61 crystals, our DFT code and VASP agreed within 0.05 eV on a centre and 1 point on a share nine times in ten, but another choice of orbitals often changes a share by 10 to 60% of itself, and typically moves a centre by 0.1 eV, or by 0.3 for an early metal's d and 0.7 for a metal's p."}, "notes": ["Our DFT code projects the states on free atoms' orbitals, made orthogonal by Löwdin's method, and our own script averages over energy, so counts and shares are approximate.", "A shell's centre is the mean energy of the middle 80% of its filled states, over all its element's atoms, and its marks are the means around their 10% and 90% points. Its count includes its share of the bonds, so a formally empty shell has one too.", "Energies are from the Fermi level, and states are counted down to −17 eV. A shell may have gaps between its marks, so its centre is a mean and needn't be a level. Weight in a distant band can pull a mark far out, and the centre too.", "Densities of states are of both spins, and are converged to about 5%, except beside narrow peaks and in dips. Those at the Fermi level are averaged over about 0.1 eV, so beside a steep edge they take in its tail.", "The rest of the states lies in shells that aren't named, such as most elements' outer s, or in no orbital, as between the atoms. Most metals' empty p shells aren't projected on, so their neighbours' counts and shares take in part of that weight.", "The d shell of Sc is wide enough to take in part of the neighbours' states, so its weight in the filled states and at the Fermi level can be too high.", "These states are calculated without spin–orbit coupling, which would split Hf 5d."], "values": {"filled_shells": {"Sc 3d": {"electrons_per_atom": 1.8, "centre_eV": -0.94, "lower_mark_eV": -2.3, "upper_mark_eV": -0.1}, "Hf 5d": {"electrons_per_atom": 3.1, "centre_eV": -1.18, "lower_mark_eV": -2.4, "upper_mark_eV": -0.2}, "Zr 4d": {"electrons_per_atom": 3.2, "centre_eV": -1.18, "lower_mark_eV": -2.6, "upper_mark_eV": -0.2}}, "states_at_the_fermi_level_per_eV_per_atom": 1.34, "mean_states_per_eV_per_atom_in_ranges_from_the_fermi_level": {"−1.5 to 0 eV": 1.29, "−0.3 to 0 eV": 1.61, "0 to 0.3 eV": 0.86, "0 to 1.5 eV": 1.23}, "shares_at_the_fermi_level_percent": {"Sc 3d": 41, "Hf 5d": 31, "Zr 4d": 14, "the rest": 13}, "states_at_the_fermi_level_per_eV_per_atom_of_its_element": {"Sc 3d": 1.11, "Hf 5d": 1.25, "Zr 4d": 1.14}}, "structure": {"cell": {"a": 6.587, "b": 5.054, "c": 8.656, "beta": 102.1}, "sites": [["Sc", "2e", 0.0214, 0.25, 0.115], ["Sc", "2e", 0.3554, 0.25, 0.4458], ["Sc", "2e", 0.6876, 0.25, 0.7818], ["Hf", "2e", 0.5283, 0.25, 0.1087], ["Hf", "2e", 0.8638, 0.25, 0.4448], ["Zr", "2e", 0.198, 0.25, 0.7758]], "relaxed_in": "r²SCAN", "starting_structure": "a calculated one from the Alexandria database"}, "ground_state": {"method": "r²SCAN", "program": "our DFT code", "energy_above_hull_meV_per_atom": 26, "magnetic_order": "none"}, "notes_on_the_results": {"notes": ["Within 1.5 eV of the Fermi level the density of states, per eV and atom and averaged over about 0.1 eV, is highest (1.99) at +1.35 eV. Within 1.5 eV of the Fermi level it is lowest (0.67) at +0.35 eV."]}, "run_times": {"this_property": ["Our DFT code, r²SCAN single point with density of states (12 atoms, 210 k-points, 1,040-point k-mesh for the density of states): 54 s on 16 vCPUs (AMD EPYC)."]}}